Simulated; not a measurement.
{"formula": "Zr2Pt2AlSb", "space_group": "I-42d", "property": "effective masses", "method": {"name": "r²SCAN without spin–orbit coupling or phonons, as the bare bands' conductivity masses, averaged over each edge's carriers at 300 K", "program": "The DFT code and BoltzTraP2 26.3.1", "known_error": "In our tests against HSE06 with spin–orbit coupling, r²SCAN's mean masses were 8% off for the electrons of 12 semiconductors and 13% off for the holes of nine, which were mostly too light."}, "notes": ["A carrier's mass is the harmonic mean over directions.", "The distance to the next band is the least at one k-point, among the states within 0.1 eV of the edge.", "Spin–orbit coupling on its heavy atoms can change the masses markedly.", "Spin–orbit coupling splits a degenerate valence top, and can make the holes' density-of-states mass lighter.", "The remaining notes are on the crystal's structure and ground state.", "In an intermetallic compound, boride, carbide or silicide of a transition metal, the gap in r²SCAN can be too wide as well as too narrow.", "With spin–orbit coupling a gap in r²SCAN is usually too narrow, so it needn't be nearer the real one than the gap without."], "values": {"electron_mass_mₑ": 1.0, "electron_masses_by_direction_mₑ": {"in the ab plane": 1.0, "along c": 1.0}, "electron_density_of_states_mass_mₑ": 1.3, "effective_density_of_conduction_states_at_300_K_per_cm3": 3.7e+19, "conduction_bottom_at": "Γ", "distance_to_the_next_conduction_band_eV": 0.0, "hole_mass_mₑ": 2.0, "hole_masses_by_direction_mₑ": {"in the ab plane": 1.6, "along c": 4.3}, "hole_density_of_states_mass_mₑ": 6.7, "effective_density_of_valence_states_at_300_K_per_cm3": 4.4e+20, "valence_top_at": "Γ", "distance_to_the_next_valence_band_eV": 0.0}, "structure": {"cell": {"a": 6.3, "c": 12.602}, "sites": [["Zr", "8c", 0, 0, 0.2459], ["Pt", "8d", 0.2382, 0.25, 0.125], ["Al", "4a", 0, 0, 0], ["Sb", "4b", 0, 0, 0.5]], "relaxed_in": "r²SCAN", "starting_structure": "a calculated one from the Open Quantum Materials Database"}, "ground_state": {"method": "r²SCAN", "program": "dft", "energy_above_hull_meV_per_atom": 0, "magnetic_order": "none"}, "notes_on_the_results": {"notes": ["Two bands meet at the valence top."]}, "run_times": {"this_property": ["r²SCAN single point with band energies, 2 runs (12 atoms, 36 k-points): 10 s (bands at 1 k-point) and 18 s (bands at 27 k-points) on 4 vCPUs (AMD EPYC).", "r²SCAN single point with band energies, 5 runs (12 atoms, 36 k-points): from 15 s (bands at 158 k-points) to 32 s (bands at 320 k-points) on 16 vCPUs (AMD EPYC), summing to 1.9 min.", "BoltzTraP2, band interpolation and Boltzmann transport (12 atoms, 10 bands, 653 irreducible k-points): 14 s on 4 vCPUs (Intel Xeon).", "Together these used 33 vCPU-minutes."]}}